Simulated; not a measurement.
{"formula": "Cs3KCa2F9", "space_group": "P-3m1", "property": "magnetic ground state among collinear orders", "method": {"name": "r²SCAN", "program": "dft", "known_error": "On oxides and halides that come out as metals without a U in our tests, it told rightly whether a magnet has a net moment or is an antiferromagnet in 25 of 44, and gave moments to 32 of 38 that have no magnetic order. Its competing phases and elements may have used any of our builds. Put on one zero, their energies agreed within 0.13 meV per atom in nine of ten, but about one magnetic run in fifty ended in another state."}, "notes": ["The moments are spins alone, and a site's is that within a sphere whose radius is about 0.4 of its atom's shortest bond.", "A label such as F2 counts that element's sites, in the structure's order.", "r²SCAN can give a metal moments that are too large, or that the real one lacks, and can choose the wrong order."], "caution": "Some of these results are doubtful; see the notes after them.", "values": {"magnetic_order": "ferromagnetic", "kind_of_order_is_decided_in_this_method": false, "net_moment_μB_per_formula_unit": 1.0, "magnetisation_T": 0.038, "site_moments_μB": {"F2": 0.15}, "spin_polarisation_at_fermi_level_percent": -100, "whole_band_gap_of_the_insulating_spin_eV": 7.89, "list_of_orders": [{"order": "parallel spins", "energy_meV_per_magnetic_atom": 0}, {"order": "spins opposed in none of the F2–F2 pairs at 3.03 Å, all at 3.64 Å and none at 5.55 Å", "energy_meV_per_magnetic_atom": 1.2}, {"order": "spins opposed in none of the F2–F2 pairs at 3.03 Å, none at 3.64 Å and all at 5.55 Å", "energy_meV_per_magnetic_atom": 2.4}, {"order": "parallel spins on F2 with the smaller F2 opposed (0.2 μB on only 1/6 of the F)", "energy_meV_per_magnetic_atom": 3.1}]}, "structure": {"cell": {"a": 6.543, "c": 8.182}, "sites": [["Cs", "1a", 0, 0, 0], ["Cs", "2d", "1/3", "2/3", 0.3468], ["K", "1b", 0, 0, 0.5], ["Ca", "2d", "1/3", "2/3", 0.8533], ["F", "3e", 0.5, 0, 0], ["F", "6i", 0.1792, 0.8208, 0.6847]], "relaxed_in": "r²SCAN", "starting_structure": "a calculated one from the Alexandria database"}, "ground_state": {"method": "r²SCAN", "program": "dft", "energy_above_hull_meV_per_atom": 60}, "notes_on_the_results": {"notes": ["By their coarse meshes of k-points, the list's energies can be several meV off.", "The polarisation is averaged over about 0.1 eV, and is negative since it favours the minority spin.", "The magnetic order is undecided, since the lowest states are too close to rank with confidence. One of them has opposed spins and no net moment, and the values are for another.", "No state is clearly lower than this one, of those found from 12 collinear starts. The list's distances and energies, per magnetic atom, are from rougher runs with fewer k-points, on the structure relaxed from parallel spins. With the full k-points, and relaxed only where that promised a gain, the best other state lies 1.2 meV per magnetic atom higher. The list leaves out the state without moments, which lies at +14.3. One rougher run, whose opposed spins are slight within the atomic spheres, ended 3.3 meV per magnetic atom above parallel spins, and isn't counted among the other states. The atoms that count as magnetic here are 2/3 of the F.", "The ground state's Fermi level lies less than 0.1 eV below a gap of about 7.5 eV, with 1 hole between them for every 15 atoms. It is a half-metal, with its gap in the majority spin. The crystal's carriers and moments are those of holes in its anions' p bands. A functional without exact exchange spreads such holes too far, and so can a hybrid on the same symmetric structure. A real crystal would probably trap them, on single anions or in bonds between two, and not be a magnetic metal."]}}